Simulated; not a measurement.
{"formula": "ScTiRhIr", "space_group": "F-43m", "property": "Mössbauer parameters", "of": {"nucleus": "193Ir"}, "method": {"name": "r²SCAN", "program": "dft", "known_error": "In our tests its isomer shifts missed 7 measured ones by 0.12 mm/s on average, of a range of 2.5, but none was in an alloy."}, "notes": ["The parameters are for atoms at rest. They are calculated with harder PAW data than usual. Velocities are for the γ ray of 73 keV.", "The isomer shift is against Ir metal, from the density at the nucleus by a straight line that is fitted to the measured shifts of 7 sites. So few sites make the known error itself unsure, and five of them are complex ions, which we calculated in salts of our own choice.", "The values leave out spin–orbit coupling."], "structure": {"cell": {"a": 6.304}, "sites": [["Sc", "4a", 0, 0, 0], ["Ti", "4b", 0.5, 0.5, 0.5], ["Rh", "4c", 0.25, 0.25, 0.25], ["Ir", "4d", 0.75, 0.75, 0.75]], "relaxed_in": "r²SCAN", "starting_structure": "a calculated one from the Alexandria database"}, "values": {"sites": {"Ir": {"isomer_shift_mm_per_s": 1.77, "quadrupole_splitting_mm_per_s": 0}}}, "ground_state": {"method": "r²SCAN", "program": "dft", "energy_above_hull_meV_per_atom": 60, "magnetic_order": "none"}, "notes_on_the_results": {"notes": ["By Löwdin's projections, Ir's d orbitals hold 8.07 electrons. These counts move charge from anions to cations, so they compare only between sites with like neighbours, and to about 0.03 electron."]}, "run_times": {"this_property": ["r²SCAN single point with electric field gradients, 2 runs (4 atoms, 800 eV cutoff): 48 s (18×18×18 k-mesh) and 1.8 min (25×25×25 k-mesh) on 4 vCPUs (Intel Xeon).", "r²SCAN single point (4 atoms, 15×15×15 k-mesh): 15 s on 4 vCPUs (Intel Xeon).", "Together these used 11 vCPU-minutes."]}}